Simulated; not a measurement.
{"formula": "Ba2LaPaO6", "space_group": "P2_1/c", "property": "relaxed structure and formation energy", "method": {"name": "r²SCAN", "program": "dft", "known_error": "On compounds of Pa to Cm in our tests, with or without rVV10, it missed over 50 measured formation enthalpies by 0.07 to 0.08 eV per atom and 147 volumes by 2.2% on average. Its competing phases and elements may have used any of our builds. Put on one zero, their energies agreed within 0.13 meV per atom in nine of ten, but about one magnetic run in fifty ended in another state."}, "notes": ["A learned potential took the relaxation's first steps, and DFT finished it. No distortion of lower symmetry was looked for, except any that an order of spins or orbitals brings, so the crystal may be unstable against one.", "The values with spin–orbit coupling rest on a further run, with no atom moved. All the others leave it out. With Pa to Cm we haven't tested the coupling's effect on the formation energy against measurement, and it can differ much between functionals and between programs.", "The hull is built from a list of measured and predicted phases of these elements, in the same method. Most of those were relaxed by a learned potential and then loosely by DFT, which in a few left the potential's cell as it was.", "In our tests the cohesive energies of Th to Cm missed by up to 1 eV per atom.", "A label such as O1 counts that element's sites, in the structure's order.", "The formation energy is relative to bcc Ba, double hcp La, tetragonal Pa and O₂ molecules.", "Few compounds of Pa have been made, so a missing competing phase is likelier than usual.", "Protactinium has no stable isotope, so this crystal is radioactive.", "Where empty 5f levels set the gap, that in r²SCAN can be far narrower than a hybrid functional's, and we haven't tested it against measurement.", "With spin–orbit coupling a gap in r²SCAN is usually too narrow, so it needn't be nearer the real one than the gap without."], "values": {"formation_energy_eV_per_atom": -3.573, "energy_above_hull_meV_per_atom": 0, "cohesive_energy_eV_per_atom": 6.72, "band_gap_eV": 3.76, "gap_is_direct": false, "least_direct_gap_eV": 3.83, "density_g_per_cm3": 6.89, "volume_Å3_per_atom": 17.86, "magnetic_order": "none", "formation_energy_with_spin_orbit_eV_per_atom": -3.585, "band_gap_with_spin_orbit_eV": 3.39, "least_direct_gap_with_spin_orbit_eV": 3.46, "dimensions_of_bonding": 3, "is_polar": false, "nearest_neighbours_Å": {"Pa–O": 2.18, "La–O": 2.41, "Ba–O": 2.67}, "neighbours": {"Ba": "8 O at 2.67 to 3.23 Å [2 more O at 3.60 to 3.68 Å]", "La": "6 O (2 at 2.41 and 4 at 2.42 Å) [LaO₆ octahedron]", "Pa": "6 O (2 at 2.18, 2 at 2.19 and 2 at 2.20 Å) [PaO₆ octahedron]", "O1": "1 Pa at 2.19 Å, 1 La at 2.42 Å and 2 Ba at 2.67 and 2.87 Å", "O2": "1 Pa at 2.18 Å, 1 La at 2.41 Å and 3 Ba (1 at 2.71, 1 at 3.00 and 1 at 3.22 Å)", "O3": "1 Pa at 2.20 Å, 1 La at 2.42 Å and 3 Ba (1 at 2.69, 1 at 2.98 and 1 at 3.23 Å)"}, "shortest_distances_of_other_pairs_Å": {"Ba–La": 3.72, "Ba–Pa": 3.72}, "lowest_mixture_of_other_formulas": [{"formula": "Ba4Pa2O9", "space_group": "P2_1/c", "share_of_atoms": 0.75, "formation_energy_eV_per_atom": -3.489, "structure_is_by_analogy": true}, {"formula": "La2O3", "space_group": "P-3m1", "share_of_atoms": 0.25, "formation_energy_eV_per_atom": -3.683, "structure_is_from": "the Materials Project"}], "energy_above_that_mixture_meV_per_atom": -36}, "structure": {"cell": {"a": 6.307, "b": 6.345, "c": 10.91, "beta": 125.12}, "sites": [["Ba", "4e", 0.2589, 0.031, 0.7498], ["La", "2a", 0, 0, 0], ["Pa", "2d", 0.5, 0, 0.5], ["O", "4e", 0.1737, 0.0279, 0.2636], ["O", "4e", 0.2727, 0.7007, 0.0463], ["O", "4e", 0.3515, 0.225, 0.051]], "relaxed_in": "r²SCAN", "before_relaxation": {"source": "a calculated one from the Alexandria database", "space_group": "P2_1/c", "cell": {"a": 6.343, "b": 6.388, "c": 10.981, "beta": 125.1}, "sites": [["Ba", "4e", 0.259, 0.0307, 0.7498], ["La", "2a", 0, 0, 0], ["Pa", "2d", 0.5, 0, 0.5], ["O", "4e", 0.1767, 0.0269, 0.2633], ["O", "4e", 0.2725, 0.7028, 0.0449], ["O", "4e", 0.3475, 0.2266, 0.0493]]}}, "notes_on_the_results": {"notes": ["Through its 8 O, Ba shares faces with 1 La and 1 Pa, edges with 4 Ba, 2 La and 2 Pa, and corners with 6 Ba, 1 La and 1 Pa. Through its 6 O, La shares faces with 2 Ba, edges with 4 Ba, and corners with 2 Ba and 6 Pa. Through its 6 O, Pa shares faces with 2 Ba, edges with 4 Ba, and corners with 2 Ba and 6 La.", "Learned potentials relaxed some other structures of this formula and put them higher, and DFT didn't calculate them. The nearest is in space group Fm-3m, and is estimated to lie about 85 meV per atom higher.", "The relaxed crystal is itself among the listed phases, one from Alexandria.", "No moments survive from a start with parallel spins.", "The band gap is indirect, from Γ to the zone-boundary point k = (0.5, 0, 0). The least direct gap lies at Γ. Here k is in the reciprocal axes of the conventional cell."]}, "run_times": {"relaxation_and_ground_state": ["The learned potential PET-MAD, first guess at the structure, which DFT may not use (20 atoms): 20 s on 4 vCPUs (AMD EPYC).", "r²SCAN single point, 2 runs (20 atoms): 21 s (24 k-points) and 48 s (36 k-points, spin-polarised) on 4 vCPUs (Intel Xeon).", "r²SCAN single point (20 atoms, 120 k-points): 9 s on 16 vCPUs (AMD EPYC).", "r²SCAN relaxation (20 atoms, 36 k-points, 5 steps): 9 s on 16 vCPUs (AMD EPYC).", "r²SCAN single point with band energies, 2 runs (20 atoms, 36 k-points): 7 s (bands at 19 k-points) and 18 s (bands at 85 k-points) on 16 vCPUs (AMD EPYC).", "r²SCAN+SOC single point with band energies, 2 runs (20 atoms, 24 k-points): 19 s (with a search for the band edges over many further k-points) and 20 s (bands at 14 k-points) on 16 vCPUs (AMD EPYC).", "Together these used 28 vCPU-minutes."]}}